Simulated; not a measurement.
{"formula": "BaRhAl2", "space_group": "Cmcm", "property": "orbital make-up of the electronic states", "method": {"name": "r²SCAN, with Löwdin's projections of the states", "program": "our DFT code", "known_error": "In our tests on 61 crystals, our DFT code and VASP agreed within 0.05 eV on a centre and 1 point on a share nine times in ten, but another choice of orbitals often changes a share by 10 to 60% of itself, and typically moves a centre by 0.1 eV, or by 0.3 for an early metal's d and 0.7 for a metal's p."}, "notes": ["Our DFT code projects the states on free atoms' orbitals, made orthogonal by Löwdin's method, and our own script averages over energy, so counts and shares are approximate.", "A shell's centre is the mean energy of the middle 80% of its filled states, over all its element's atoms, and its marks are the means around their 10% and 90% points. Its count includes its share of the bonds, so a formally empty shell has one too.", "Energies are from the Fermi level, and states are counted down to −12 eV, or −17 for Ba 5p and Al 3p. A shell may have gaps between its marks, so its centre is a mean and needn't be a level. Weight in a distant band can pull a mark far out, and the centre too.", "Densities of states are of both spins, and are converged to about 5%, except beside narrow peaks and in dips. Those at the Fermi level are averaged over about 0.1 eV, so beside a steep edge they take in its tail.", "The rest of the states lies in shells that aren't named, such as most elements' outer s, or in no orbital, as between the atoms. Most metals' empty p shells aren't projected on, so their neighbours' counts and shares take in part of that weight.", "The empty d shell of Ba is projected on for the shares, and not for the counts.", "The d shell of Ba is wide enough to take in part of the neighbours' states, so its weight at the Fermi level can be too high.", "These states are calculated without spin–orbit coupling, which would split Ba 5p."], "values": {"filled_shells": {"Ba 5p": {"electrons_per_atom": 5.9, "centre_eV": -13.81, "lower_mark_eV": -14.2, "upper_mark_eV": -13.3}, "Rh 4d": {"electrons_per_atom": 8.6, "centre_eV": -2.55, "lower_mark_eV": -4.2, "upper_mark_eV": -1.3}, "Al 3p": {"electrons_per_atom": 2.4, "centre_eV": -2.67, "lower_mark_eV": -6.6, "upper_mark_eV": -0.4}}, "states_at_the_fermi_level_per_eV_per_atom": 0.48, "mean_states_per_eV_per_atom_in_ranges_from_the_fermi_level": {"−1.5 to 0 eV": 0.56, "−0.3 to 0 eV": 0.52, "0 to 0.3 eV": 0.52, "0 to 1.5 eV": 0.48}, "shares_at_the_fermi_level_percent": {"Al 3p": 46, "Ba 5d": 23, "Rh 4d": 20, "the rest": 12}, "states_at_the_fermi_level_per_eV_per_atom_of_its_element": {"Ba 5d": 0.43, "Rh 4d": 0.39, "Al 3p": 0.44}}, "structure": {"cell": {"a": 4.28, "b": 12.215, "c": 7.319}, "sites": [["Ba", "4c", 0, 0.0409, 0.25], ["Rh", "4c", 0, 0.7844, 0.25], ["Al", "8f", 0, 0.3052, 0.0635]], "relaxed_in": "r²SCAN", "starting_structure": "a calculated one from the Alexandria database"}, "ground_state": {"method": "r²SCAN", "program": "our DFT code", "energy_above_hull_meV_per_atom": 61, "magnetic_order": "none"}, "notes_on_the_results": {"notes": ["Within 1.5 eV of the Fermi level the density of states, per eV and atom and averaged over about 0.1 eV, is highest (0.81) at −0.80 eV. It stays above half of that from −1.18 to +1.23 eV. Within 1.5 eV of the Fermi level it is lowest (0.30) at the upper end of that range."]}, "run_times": {"this_property": ["Our DFT code, r²SCAN single point with density of states, 2 runs (8 atoms, 405 k-points, 2,304-point k-mesh for the density of states): 15 to 18 s each on 16 vCPUs (AMD EPYC).", "Of these, the runs added for the analysis of the shells (methods run: r²SCAN) used 4.8 vCPU-minutes.", "Of these, the runs added for the analysis of the Fermi level (methods run: r²SCAN) used 4.0 vCPU-minutes.", "A calculation may also rest on runs that weren't added for it."]}}